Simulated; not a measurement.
{"formula": "RbTl2VF6", "space_group": "P2_1/c", "property": "electric field gradients and quadrupole couplings", "method": {"name": "r²SCAN+U (U = 1 eV on V)", "program": "dft", "known_error": "In our tests on 74 crystals, none a known magnet or with a U, 83 quadrupole couplings lay typically 10% from the measured ones, but small ones can be far off, and in four salts with nearly degenerate d orbitals Fe's Mössbauer splittings were mostly 1.6 to 3 times too large."}, "notes": ["The gradients are for atoms at rest. Vzz is the tensor's principal value of largest size. A coupling is the size of eQVzz/h, for the isotope's tabulated quadrupole moment Q (Stone, IAEA, INDC(NDS)-0833, 2021). A site's number counts its element's sites in the structure's order.", "Spin–orbit coupling is left out, which can move the gradients at and beside Tl. In our tests it moved some heavy elements' by next to nothing, and Bi's in Bi₂Se₃ by over half.", "We haven't compared a gradient at Tl with measurement, so the known error doesn't cover it.", "The gradients are those of the magnetic state, whose order, uneven filling of the orbitals or slight distortion can give a site a gradient or an asymmetry that the structure's symmetry forbids. Where it makes a site's atoms differ, the largest is given. An NQR line leaves out the hyperfine field of that order, which would split it.", "The remaining notes are on the crystal's structure and ground state.", "In our tests on five chlorides and bromides, the gap in r²SCAN with a U was up to 1.5 eV too narrow. We have tested no fluoride, whose gap may be several eV too narrow.", "r²SCAN+U can choose the wrong magnetic order, or give one to a crystal that really has none."], "caution": "The crystal's structure or ground state is in some doubt; see the notes after the results.", "structure": {"cell": {"a": 5.965, "b": 6.898, "c": 10.975, "beta": 123.95}, "sites": [["Rb", "2a", 0, 0, 0], ["Tl", "4e", 0.2169, 0.0364, 0.7289], ["V", "2d", 0.5, 0, 0.5], ["F", "4e", 0.2087, 0.1492, 0.4969], ["F", "4e", 0.266, 0.7226, 0.9385], ["F", "4e", 0.344, 0.0663, 0.2971]], "relaxed_in": "r²SCAN+U (U = 1 eV on V)", "starting_structure": "a calculated one from the Alexandria database"}, "values": {"sites": {"Rb": {"Vzz_1e21_V_per_m2": -5.69, "asymmetry": 0.41, "isotope": "87Rb", "quadrupole_coupling_size_MHz": 18.4, "highest_NQR_line_MHz": 9.44}, "Tl": {"Vzz_1e21_V_per_m2": -6.58, "asymmetry": 0.69}, "V": {"Vzz_1e21_V_per_m2": -9.25, "asymmetry": 0.06, "Vzz_axis": "towards a neighbouring F", "isotope": "51V", "quadrupole_coupling_size_MHz": 11.6, "highest_NQR_line_MHz": 2.49}, "F1": {"Vzz_1e21_V_per_m2": 4.37, "asymmetry": 0.42}, "F2": {"Vzz_1e21_V_per_m2": 4.95, "asymmetry": 0.5}, "F3": {"Vzz_1e21_V_per_m2": 4.84, "asymmetry": 0.34}}}, "ground_state": {"method": "r²SCAN+U", "program": "dft", "energy_above_hull_meV_per_atom": 4, "magnetic_order": "ferromagnetic", "kind_of_order_is_decided_in_this_method": false}, "notes_on_the_results": {"notes": ["Among the atoms of V, Vzz lies along 2 different directions.", "By Löwdin's projections, V's d orbitals hold 3.09 electrons, and dxy + dx²−y² − (dxz + dyz)/2 − dz² is −0.75, with z along the axis of Vzz. These counts move charge from anions to cations, so they compare only between sites with like neighbours, and to about 0.03 electron. A positive imbalance makes Vzz more positive, but uneven p orbitals, which aren't counted, often outweigh it.", "The remaining notes are on the crystal's structure and ground state.", "The magnetic order is undecided, since the lowest states are too close to rank with confidence.", "The electrons with a U may settle in several states, and this is the lowest that a search found in this cell."]}, "run_times": {"this_property": ["r²SCAN+U single point with electric field gradients (20 atoms, 96 k-points, spin-polarised): 80 s on 16 vCPUs (Intel Xeon).", "r²SCAN+U single point (20 atoms, 96 k-points, spin-polarised): 83 s on 16 vCPUs (Intel Xeon).", "Together these used 43 vCPU-minutes."]}}